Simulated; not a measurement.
{"property": "adsorption energy", "adsorbate": "AcOH", "adsorbate_name": "acetic acid", "adsorbate_formula": "C2H4O2", "surface": "bare IrO₂(110)", "series": ["Adsorption of AcOH on the bare (110) faces of rutile oxides, changing the metal"], "definition": "The energy of the slab with one adsorbate, less those of the relaxed clean slab and the free adsorbate, so that a negative one means binding. It has no zero-point, thermal or spin–orbit term.", "method": "Plane-wave PAW DFT, with a dipole correction and Gaussian smearing of 0.2 eV, extrapolated to none. r²SCAN+rVV10 relaxed the slabs at a cutoff of 570 eV with a shifted 2×2 mesh, and their energies are single points with a Γ-centred 3×3 mesh. rev-vdW-DF2 and vdW-DF2 each relaxed the lowest structure and its references again, with no search of its own (so a looser form may be lower in it) and with the slab scaled to its own lattice, at 510 eV (570 for vdW-DF2). The free adsorbate is in a box, at Γ with 0.01 eV of smearing. The DFT code's cutoffs are the middle of a smooth edge, and its single points have its search for lower electronic states. The slab's runs have no spin.", "slab": "The slab was cut from the bulk crystal, with 3 trilayers. The lowest is held at the bulk's places. Its cell has 72 O and 36 Ir, and one adsorbate on one side, which is 0.83 per nm².", "search": "The learned potential PET-MAD with D3 and another learned potential proposed poses from 240 starts and 48 further moves. DFT took a few steps in 13 trials, and went on to relax 7. The search was for the whole molecule, and didn't look for its reactions, whose products may lie much lower. Starts were put in contact, so a barrier may lie between the gas and a structure here.", "known_errors": "Against 5 measured energies of small molecules on RuO₂, IrO₂ and TiN, r²SCAN+rVV10 failed our check. It missed them by 0.47 eV on average (41% of their mean), mostly binding too strongly. The other methods' errors in the energies were 31% in rev-vdW-DF2, 17% in vdW-DF2 and 36% in RPBE. Against the RPA on its own structures, on Cu, Ru, Mo and TiN, r²SCAN+rVV10 bound molecules more strongly by 0.42 eV on average (44%, in 38 cases), and atoms and radicals by 0.45 eV (12%, in 17). rev-vdW-DF2 did so by 21% and 13%. In 70 random cases, two searches that were at least as thorough as this one differed by over 0.05 eV in five (by up to 1.2 eV, or about 50%), and in a sixth only one of them found a minimum with the molecule whole. So a lower structure is missed in a few per cent or more. In 25 cases, 1.3 to 2 times the area moved the energy by 0.02 eV on average (1%), and 0.19 at most. On ten metallic faces two more held layers moved CO's and O's energies by 0.06 eV on average (2%), and by 0.13 at most.", "notes": ["This thin slab shears by about 0.2 Å across its rows, which a thick one may not."], "adsorption_energy_eV": {"r²SCAN+rVV10": -2.11, "rev-vdW-DF2": -1.84, "vdW-DF2": -1.57}, "agreement": "The 3 functionals agree on the sign. They span 0.54 eV, or 26% of r²SCAN+rVV10's value.", "lower_product_from_another_start": {"about": "So in r²SCAN+rVV10 the whole adsorbate is at best metastable. The barrier to this wasn't calculated and may be high, and other products may lie lower.", "binding": "It is split into C2H3O2 (bonded to the surface's Ir) and H (bonded to the surface's O). Within the adsorbate 1 O–H bond opened.", "energy_from_the_same_zero_eV": {"r²SCAN+rVV10": -3.93, "rev-vdW-DF2": -3.45, "vdW-DF2": -3.03}}, "log10_of_the_desorption_rate_per_s": {"about": "Only an estimate, which takes the binding energy for the barrier. Its prefactor of 1e16 per second is assumed, and could be off by two or three powers of ten. Each 0.1 eV of error in the energy is about another, and r²SCAN+rVV10 mostly binds too strongly, so the true rate is probably higher, and may lie outside the range. A reaction may come first.", "150 °C": {"r²SCAN+rVV10": -9, "range_over_the_functionals": [-9, -3]}, "300 °C": {"r²SCAN+rVV10": -3, "range_over_the_functionals": [-3, 2]}}, "in_r²SCAN+rVV10": {"geometry": {"about": "A bond here is a distance within 0.4 Å of the sum of two covalent radii, or 0.3 Å with H.", "binding": "1 of its O is bonded to 1 Ir of the surface. It donates 1 hydrogen bond.", "bonds_to_the_surface": {"adsorbate O (which had bonds to 1 C) to surface Ir (which had 5 O among its neighbours)": {"ang": [2.05], "bond_index_ICOBI": [0.38]}}, "hydrogen_bonds_ang": [{"adsorbate O–H···O": 1.78}], "height_of_its_lowest_O_over_the_outermost_O_ang": 0.82, "its_most_changed_bonds_free_and_adsorbed_ang": {"C–O": [[1.356, 1.303], [1.203, 1.244]], "O–H": [[0.968, 0.991]], "C–C": [[1.496, 1.482]]}, "largest_move_in_the_slab_but_for_H_ang": {"O": 0.13}, "shortest_distance_to_its_periodic_images_ang": 8.76}, "parts_of_the_energy_eV": {"straining_the_slab": 0.11, "straining_the_adsorbate": 0.16, "joining_the_two_in_those_shapes": -2.38}, "rVV10's_term_within_the_whole_eV": -0.33, "bader_charges_e": {"net_on_the_adsorbate's_atoms": 0.15, "at_its_closest_bonds_before_and_after": {"adsorbate O (which had bonds to 1 C)": [-1.23, -1.17], "surface Ir (which had 5 O among its neighbours)": [1.64, 1.77]}}, "dipole_of_the_free_adsorbate_debye": 1.77, "work_function_clean_and_covered_eV": [6.08, 5.14], "d_band_centre_of_the_clean_site_from_the_fermi_level_eV": {"Ir": -1.92}, "other_relaxed_structures": [{"binding": "1 of its O is bonded to 1 Ir of the surface; 1 of its H is bonded to 1 Ir of the surface; 1 of its C is bonded to 1 Ir of the surface.", "closest_bonds": ["adsorbate O (which had bonds to 1 C) to surface Ir (which had 5 O among its neighbours), 2.06 Å", "adsorbate H (which had bonds to 1 C) to surface Ir (which had 5 O among its neighbours), 1.97 Å"], "energy_from_the_same_zero_eV": -2.1}], "structure": {"about": "In Å, from the slab's nearest atom, with z along the outward normal.", "cell_ang": [[11.395, 0.0, 0.0], [-4.374, 10.522, 0.0], [0.0, 0.0, 30.0]], "adsorbate": ["C -1.93 -0.86 4.16", "C -1.46 -0.44 2.83", "O -2.28 -0.24 1.91", "O -0.17 -0.34 2.69", "H -1.93 -1.95 4.18", "H -2.96 -0.53 4.32", "H -1.27 -0.50 4.94", "H 0.06 -0.02 1.78"], "nearest_atoms_of_the_slab": ["O 0.00 0.00 0.00", "Ir -2.01 -0.12 -0.11", "O 2.39 0.76 1.09", "O -0.23 2.50 1.09", "O -4.00 -0.25 -0.16", "Ir 1.09 1.64 -0.08", "Ir 0.64 -1.90 -0.17", "O -2.65 1.76 -0.05", "O -1.34 -2.02 -0.12", "O -3.75 -2.76 1.09", "O 2.62 -1.76 -0.03", "Ir -4.63 1.62 -0.18", "Ir -5.06 -1.89 -0.08"]}}, "as_the_other_functionals_relaxed_it": {"rev-vdW-DF2": {"lattice_longer_by_percent": 0.6, "bond_from_its_O_to_Ir_ang": 2.06}, "vdW-DF2": {"lattice_longer_by_percent": 3.3, "bond_from_its_O_to_Ir_ang": 2.13}}, "orbital_levels_from_the_vacuum_eV": {"about": "An empty level within 1.2 eV of the vacuum is left out.", "r²SCAN+rVV10": {"free_adsorbate": {"highest_filled": -6.82}}}, "runs_below": "They are those on the slab with its adsorbate, and any that ran out of memory. The references' had like inputs, and are left out with their warnings. The first steps were stopped after six on purpose, which the DFT code can call a failure.", "run_times": ["relaxations with a learned potential, and not DFT (116 atoms): 49 s on one shared H100.", "search for poses with the learned potential PET-MAD-S 1.6.0 and D3 (116 atoms): 1,308 s on 16 vCPUs (AMD EPYC).", "r²SCAN+rVV10 first steps from several poses in the DFT code, 4 runs (116 atoms): 792 to 2,003 s each on 8 vCPUs (AMD EPYC, Intel Xeon).", "r²SCAN+rVV10 relaxation, 7 runs (116 atoms): 94 to 4,168 s each on 8 vCPUs (AMD EPYC, Intel Xeon).", "r²SCAN+rVV10 single point, 4 runs (116 atoms): 296 to 658 s each on 16 vCPUs (AMD EPYC).", "rev-vdW-DF2 relaxation, 2 runs (116 atoms): 493 to 769 s each on 8 vCPUs (Intel Xeon).", "rev-vdW-DF2 single point, 2 runs (116 atoms): 65 to 99 s each on 16 vCPUs (AMD EPYC).", "vdW-DF2 relaxation, 2 runs (116 atoms): 366 to 912 s each on 8 vCPUs (AMD EPYC, Intel Xeon).", "vdW-DF2 single point, 2 runs (116 atoms): 121 to 135 s each on 16 vCPUs (AMD EPYC, Intel Xeon)."]}